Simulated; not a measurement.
{"formula": "Y2BiAs", "space_group": "P6_3/mmc", "property": "optical response and colour of a metal", "method": {"name": "r²SCAN+rVV10", "program": "dft", "known_error": "In our tests on 21 metals, its reflectance near 633 nm missed the measured one by 4 percentage points in the median, but by 19 to 28 in copper, TiN and AuAl₂, and in an earlier test by 38 in VN."}, "notes": ["The spectrum is that of independent particles, without local fields or spin–orbit coupling. The free electrons' damping isn't calculated, but taken as 0.1 eV. The transitions between bands are smeared by 0.1 eV, and their lifetimes, which would smooth peaks and dips, are left out.", "A reflectance is a flat surface's at normal incidence, and the colour is that of its mirror reflection in daylight. They and ε are means over polarisations. The film is free-standing and has that mean ε, and the sunlight is AM1.5G. The sphere is far smaller than the wavelength, and a value for a range is a mean over photon energy.", "The lowest plasmon is taken as the first energy at which ε₁ rises through zero with an ε₂ under 2, or under 5 if that zero is sharp. The strongest peak of energy loss can lie far higher. Over 8 eV ε₁ often grazes zero, so the plasmon can be many eV wide, and another zero could have counted. Its energy hasn't been tested against measurement."], "structure": {"cell": {"a": 4.245, "c": 14.293}, "sites": [["Y", "4f", "1/3", "2/3", 0.612], ["Bi", "2c", "1/3", "2/3", 0.25], ["As", "2a", 0, 0, 0]], "relaxed_in": "r²SCAN+rVV10", "starting_structure": "a calculated one from the Alexandria database"}, "values": {"unscreened_plasma_energy_of_free_electrons_eV": 2.3, "least_unscreened_plasma_energy_over_polarisations_eV": 1.8, "polarisation_of_plasmon_and_onset": "across c", "lowest_plasmon_eV": 15.51, "interband_onset_eV": null, "reflectance_percent": {"450 nm": 42, "550 nm": 37, "633 nm": 37, "650 nm": 36}, "permittivity_at_633_nm": {"ε1": 10, "ε2": 10}, "interband_ε2": {"0.5 eV": 5.7, "0.75 eV": 13, "1 eV": 12, "1.25 eV": 8.1, "1.5 eV": 7.3, "2 eV": 10, "3 eV": 15, "5 eV": 8.7}, "colour_CIELAB": {"L*": 67, "a*": 1, "b*": -6, "C*": 6}, "sunlight_absorbed_by_an_opaque_piece_percent": 61, "daylight_through_a_10_nm_film_percent": 37, "width_of_hyperbolic_range_eV": 0.0, "absorption_of_a_small_sphere_in_water_um2_per_um3": {"400 to 700 nm": 10, "700 to 1350 nm": 6.1}, "mean_interband_ε2_from_800_to_2500_nm": 9.6}, "ground_state": {"method": "r²SCAN+rVV10", "program": "dft", "energy_above_hull_meV_per_atom": 48, "magnetic_order": "none"}, "notes_on_the_results": {"notes": ["The free electrons' plasma energy is 2.30 eV (2.5 across c and 1.8 along c). The plasmon is given for light polarised across c, where the crystal conducts best. That polarisation's ε₁ first rises through zero at 0.52 eV, but with an ε₂ of 13 that is too damped to count as a plasmon. The lowest zero that is sharp, or has little loss, is the plasmon at 15.51 eV.", "Up to 8 eV, the mean ε₂ of the transitions between bands has local peaks of 14 at 0.9 eV and 15 at 3.0 eV. For light polarised across c, the ε₂ of the transitions between bands is already over 1 at 0.3 eV, the lowest energy that is looked at, so no onset is given. A clear window, in which it stays under 1 just above the plasmon, is looked for only where the plasmon lies under 5 eV.", "At 633 nm, by axis, ε is 9.0 + 6.8i across c and 12 + 18i along c. Depending on the polarisation, it reflects 32% across c and 47% along c, a contrast of 15 points.", "Between 0.5 and 5 eV, a small sphere of it in water absorbs with its most prominent peak at 1.35 eV, where its cross-section for each volume is 7.6 μm² per μm³ and ε is 3.2 + 8.1i for the polarisation that absorbs most. By 5 eV that cross-section has risen further, to 46. The sphere's plasmon needs ε₁ near −3.5 and a small ε₂.", "From 0.44 eV to 0.51 eV, ε₁ is negative for one polarisation and positive for another. But to count as hyperbolic it has to be larger in size than ε₂ in both, and no such range is 0.05 eV wide. Within that stretch it comes nearest at 0.46 eV, where ε is −6.4 + 15i across c and 1.7 + 3.4i along c.", "The remaining notes are on the crystal's structure and ground state.", "Spin–orbit coupling takes the ground state's density of states at the Fermi level from 0.17 to 0.20 per eV per atom."]}, "run_times": {"this_property": ["r²SCAN+rVV10 single point with independent-particle optics (8 atoms, 300 k-points, 135 bands, k·p interpolation between the k-points): 2.2 min on 4 vCPUs (Intel Xeon)."]}}